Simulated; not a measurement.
{"formula": "Na2PdAuIn4", "space_group": "Amm2", "property": "Mössbauer parameters", "of": {"nucleus": "197Au"}, "method": {"name": "r²SCAN", "program": "dft", "known_error": "Those of linear gold(I) were 11 to 38% too small, and those of square-planar gold(III) up to 1.9 mm/s off, most of all where the measured one is near zero."}, "notes": ["Spin–orbit coupling is left out, which can move the gradients at and beside Au and In. In our tests it moved some heavy elements' by next to nothing, and Bi's in Bi₂Se₃ by over half.", "The line was fitted to shifts from −1.47 to +2.45 mm/s, so one outside that range may be further off."], "structure": {"cell": {"a": 8.018, "b": 4.395, "c": 10.25}, "sites": [["Na", "2a", 0, 0, 0], ["Na", "2b", 0.5, 0, 0.1328], ["Pd", "2a", 0, 0, 0.2839], ["Au", "2b", 0.5, 0, 0.8468], ["In", "4c", 0.1911, 0, 0.7078], ["In", "4c", 0.2965, 0, 0.4217]], "relaxed_in": "r²SCAN", "starting_structure": "a calculated one from the Open Quantum Materials Database"}, "values": {"sites": {"Au": {"isomer_shift_mm_per_s": null, "quadrupole_splitting_mm_per_s": 2.13, "Vzz_1e21_V_per_m2": 20.0, "asymmetry": 0.14, "Vzz_axis": "along c (towards a neighbouring Na)"}}}, "ground_state": {"method": "r²SCAN", "program": "dft", "energy_above_hull_meV_per_atom": 3, "magnetic_order": "none"}, "notes_on_the_results": {"notes": ["The parameters are for atoms at rest. Velocities are for the γ ray of 77.3 keV. The splitting has the sign of eQVzz, for the ground level's tabulated quadrupole moment Q of +547 mb (Stone, IAEA, INDC(NDS)-0833, 2021).", "At Au the isomer shift comes out as +4.29 mm/s.", "By Löwdin's projections in the DFT code, Au's d orbitals hold 9.67 electrons, and dxy + dx²−y² − (dxz + dyz)/2 − dz² is −0.07, with z along the axis of Vzz. These counts move charge from anions to cations, so they compare only between sites with like neighbours, and to about 0.03 electron. A positive imbalance makes Vzz more positive, but uneven p orbitals, which aren't counted, often outweigh it.", "The isomer shift is against a source in Pt, from the density at the nucleus by a straight line that is fitted to the measured shifts of 12 sites. It misses those by nearly a fifth of their range, so the shift isn't given as a value."]}, "run_times": {"this_property": ["r²SCAN single point with electric field gradients (8 atoms, 2,240 k-points): 2.5 min on 4 vCPUs (Intel Xeon).", "r²SCAN single point with electric field gradients on a coarser k-mesh as a check (8 atoms, 1,024 k-points): 61 s on 4 vCPUs (Intel Xeon).", "r²SCAN single point (8 atoms, 480 k-points): 65 s on 4 vCPUs (Intel Xeon).", "Together these used 19 vCPU-minutes."]}}